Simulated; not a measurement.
{"formula": "ScCuIn", "space_group": "P-62m", "property": "optical response and colour of a metal", "method": {"name": "r²SCAN", "program": "dft", "known_error": "In our tests on 21 metals, its reflectance near 633 nm missed the measured one by 4 percentage points in the median, but by 19 to 28 in copper, TiN and AuAl₂, and in an earlier test by 38 in VN."}, "notes": ["The spectrum is that of independent particles, without local fields or spin–orbit coupling. The free electrons' damping isn't calculated, but taken as 0.1 eV. The transitions between bands are smeared by 0.1 eV, and their lifetimes, which would smooth peaks and dips, are left out.", "A reflectance is a flat surface's at normal incidence, and the colour is that of its mirror reflection in daylight. They and ε are means over polarisations. The film is free-standing and has that mean ε, and the sunlight is AM1.5G. The sphere is far smaller than the wavelength, and a value for a range is a mean over photon energy. The dip is the lowest clear local minimum from 390 to 750 nm, and its place is only rough.", "The lowest plasmon is taken as the first energy at which ε₁ rises through zero with an ε₂ under 2, or under 5 if that zero is sharp. The strongest peak of energy loss can lie far higher. Over 8 eV ε₁ often grazes zero, so the plasmon can be many eV wide, and another zero could have counted. Its energy hasn't been tested against measurement."], "caution": "Some of these results are doubtful; see the notes after them.", "values": {"unscreened_plasma_energy_of_free_electrons_eV": 3.26, "least_unscreened_plasma_energy_over_polarisations_eV": 1.51, "polarisation_of_plasmon_and_onset": "along c", "lowest_plasmon_eV": 12.61, "interband_onset_eV": null, "reflectance_percent": {"450 nm": 46, "550 nm": 54, "633 nm": 55, "650 nm": 55}, "permittivity_at_633_nm": {"ε1": -0.81, "ε2": 22}, "dip_in_reflectance": {"wavelength_nm": 410, "reflectance_percent": 40}, "interband_ε2": {"0.5 eV": 16, "0.75 eV": 34, "1 eV": 48, "1.25 eV": 43, "1.5 eV": 25, "2 eV": 21, "3 eV": 11, "5 eV": 7.6}, "plasmonic_quality_−ε1/ε2_at_633_nm": 0.04, "colour_CIELAB": {"L*": 78, "a*": -1, "b*": 8, "C*": 8}, "sunlight_absorbed_by_an_opaque_piece_percent": 42, "daylight_through_a_10_nm_film_percent": 25, "width_of_hyperbolic_range_eV": 0.27, "absorption_of_a_small_sphere_in_water_um2_per_um3": {"400 to 700 nm": 17, "700 to 1350 nm": 4.6}, "mean_interband_ε2_from_800_to_2500_nm": 36}, "structure": {"cell": {"a": 7.36, "c": 3.531}, "sites": [["Sc", "3f", 0.3998, 0, 0], ["Cu", "1a", 0, 0, 0], ["Cu", "2d", "1/3", "2/3", 0.5], ["In", "3g", 0.7312, 0, 0.5]], "relaxed_in": "r²SCAN", "starting_structure": "a calculated one from the Open Quantum Materials Database"}, "ground_state": {"method": "r²SCAN", "program": "dft", "energy_above_hull_meV_per_atom": 0, "magnetic_order": "none"}, "notes_on_the_results": {"notes": ["The free electrons' plasma energy is 3.26 eV (1.5 across c and 5.2 along c). The plasmon is given for light polarised along c, where the crystal conducts best. That polarisation's ε₁ first rises through zero at 0.73 eV, but with an ε₂ of 30 that is too damped to count as a plasmon. The lowest zero that is sharp, or has little loss, is the plasmon at 12.61 eV.", "Up to 8 eV, the mean ε₂ of the transitions between bands has local peaks of 47 at 1.0 eV and 15 at 3.4 eV. For light polarised along c, the ε₂ of the transitions between bands is already over 1 at 0.3 eV, the lowest energy that is looked at, so no onset is given. A clear window, in which it stays under 1 just above the plasmon, is looked for only where the plasmon lies under 5 eV.", "At 633 nm, by axis, ε is −0.82 + 26i across c and −0.81 + 13i along c. Depending on the polarisation, it reflects 59% across c and 47% along c, a contrast of 11 points by the unrounded values.", "Between 0.5 and 5 eV, a small sphere of it in water absorbs with its most prominent peak at 2.85 eV, where its cross-section for each volume is 25 μm² per μm³ and ε is −0.11 + 10i for the polarisation that absorbs most. By 5 eV that cross-section has risen further, to 69. The sphere's plasmon needs ε₁ near −3.5 and a small ε₂.", "From 0.36 eV to 0.63 eV the crystal is hyperbolic: ε₁ is negative for one polarisation and positive for another, and in both larger in size than ε₂. The loss matters least at 0.58 eV, where ε is 42 + 23i across c and −37 + 19i along c. Its lower end is set by the positive ε₁, and just beyond it ε is 31 + 32i across c. Its upper end is set by the negative ε₁, and just beyond it ε is −19 + 19i along c.", "r²SCAN puts the filled d bands of Cu too high, so any transitions from them begin too low, in a true metal by some tenths of an eV. Its free electrons move almost only along one direction. Such a metal often opens a gap by a Peierls distortion, which needs a larger cell or less symmetry than the relaxation allows.", "The remaining notes are on the crystal's structure and ground state.", "Learned potentials relaxed some other structures of this formula and put them higher, and DFT didn't calculate them, so one may still be lower."]}, "run_times": {"this_property": ["r²SCAN single point with independent-particle optics (9 atoms, 432 k-points, 130 bands, k·p interpolation between the k-points): 2.0 min on 4 vCPUs (AMD EPYC)."]}}